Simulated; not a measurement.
{"formula": "C17H13F5N2O2", "space_group": "P-1", "property": "relaxed structure and formation energy", "method": {"name": "r²SCAN+rVV10", "program": "dft", "known_error": "On molecular and organic crystals with hydrogen in our tests, none with a Hubbard U, it put 14 formation energies 0.1 eV per atom below their measured enthalpies, and made volumes 5% too small, on average. Its competing phases and elements may have used any of our builds. Put on one zero, their energies agreed within 0.13 meV per atom in nine of ten, but about one magnetic run in fifty ended in another state."}, "notes": ["The hull is built from a list of measured and predicted phases of these elements, in the same method. Most of those were relaxed by a learned potential and then loosely by DFT, which in a few left the potential's cell as it was.", "The formation energy leaves out zero-point energy, which matters with so much hydrogen, and in our tests those of compounds rich in N–H bonds lay 0.06 to 0.19 eV per atom below their measured enthalpies.", "The cohesive energy is relative to free atoms, and not to free molecules.", "An organic compound can lie far above the hull and still keep, since its bonds change only over high barriers.", "The groups are judged by their atoms' distances, and leave out bonds to metals.", "A label such as C1 counts that element's sites, in the structure's order.", "The formation energy is relative to graphite, H₂ molecules, O₂ molecules, N₂ molecules and F₂ molecules.", "Our list of phases has no other structure of this formula, so none was compared.", "In a crystal of molecules, the gap in r²SCAN+rVV10 was typically 35 to 45% narrower than by G₀W₀ in our tests."], "structure": {"cell": {"a": 6.079, "b": 7.12, "c": 16.981, "alpha": 85.08, "beta": 81.52, "gamma": 86.39}, "sites": [["C", "2i", 0.0007, 0.3802, 0.1326], ["C", "2i", 0.0042, 0.8647, 0.0974], ["C", "2i", 0.0338, 0.7728, 0.3837], ["C", "2i", 0.0427, 0.333, 0.2709], ["C", "2i", 0.0592, 0.827, 0.2358], ["C", "2i", 0.0791, 0.1256, 0.8225], ["C", "2i", 0.0864, 0.6065, 0.7879], ["C", "2i", 0.1166, 0.1789, 0.541], ["C", "2i", 0.2165, 0.3066, 0.113], ["C", "2i", 0.2258, 0.8069, 0.0743], ["C", "2i", 0.2608, 0.2595, 0.2535], ["C", "2i", 0.2814, 0.7675, 0.2134], ["C", "2i", 0.329, 0.2889, 0.5266], ["C", "2i", 0.3427, 0.2471, 0.1729], ["C", "2i", 0.362, 0.7579, 0.1327], ["C", "2i", 0.4004, 0.1918, 0.3172], ["C", "2i", 0.4786, 0.2381, 0.4506], ["H", "2i", 0.0217, 0.2123, 0.4915], ["H", "2i", 0.1056, 0.0991, 0.9471], ["H", "2i", 0.1882, 0.0785, 0.6787], ["H", "2i", 0.1609, 0.0276, 0.5442], ["H", "2i", 0.2512, 0.0809, 0.804], ["H", "2i", 0.2837, 0.4402, 0.5221], ["H", "2i", 0.2914, 0.7984, 0.0118], ["H", "2i", 0.2933, 0.425, 0.3778], ["H", "2i", 0.3892, 0.733, 0.2582], ["H", "2i", 0.4246, 0.2607, 0.5765], ["H", "2i", 0.3612, 0.6978, 0.5531], ["H", "2i", 0.4881, 0.914, 0.5496], ["H", "2i", 0.5345, 0.7114, 0.1155], ["O", "2i", 0.2043, 0.6702, 0.3861], ["O", "2i", 0.4749, 0.9517, 0.6893], ["N", "2i", 0.0375, 0.1517, 0.6846], ["N", "2i", 0.3748, 0.2954, 0.3803], ["F", "2i", 0.0543, 0.6542, 0.6534], ["F", "2i", 0.1213, 0.5623, 0.9242], ["F", "2i", 0.2926, 0.5336, 0.7683], ["F", "2i", 0.3033, 0.2974, 0.0367], ["F", "2i", 0.449, 0.8168, 0.8501]], "relaxed_in": "r²SCAN+rVV10", "before_relaxation": {"source": "a measured one from the Crystallography Open Database", "space_group": "P-1", "cell": {"a": 6.303, "b": 7.483, "c": 17.132, "alpha": 85.19, "beta": 81.42, "gamma": 83.94}, "sites": [["C", "2i", 0.0022, 0.3768, 0.139], ["C", "2i", 0.005, 0.8561, 0.0997], ["C", "2i", 0.0286, 0.7736, 0.3829], ["C", "2i", 0.0409, 0.3305, 0.2753], ["C", "2i", 0.057, 0.8286, 0.2363], ["C", "2i", 0.0773, 0.1296, 0.8217], ["C", "2i", 0.0851, 0.6103, 0.7833], ["C", "2i", 0.1216, 0.1823, 0.5423], ["C", "2i", 0.2123, 0.3057, 0.12], ["C", "2i", 0.2199, 0.8001, 0.0778], ["C", "2i", 0.2537, 0.2587, 0.2588], ["C", "2i", 0.2734, 0.7718, 0.215], ["C", "2i", 0.3148, 0.2941, 0.5291], ["C", "2i", 0.3356, 0.2472, 0.1795], ["C", "2i", 0.3524, 0.757, 0.1357], ["C", "2i", 0.3916, 0.1946, 0.3237], ["C", "2i", 0.4695, 0.2512, 0.4547], ["H", "2i", 0.0429, 0.2051, 0.4974], ["H", "2i", 0.0848, 0.1156, 0.9388], ["H", "2i", 0.163, 0.088, 0.678], ["H", "2i", 0.1725, 0.0554, 0.5457], ["H", "2i", 0.2223, 0.0922, 0.8074], ["H", "2i", 0.2633, 0.4209, 0.5254], ["H", "2i", 0.2752, 0.7913, 0.0246], ["H", "2i", 0.296, 0.412, 0.3836], ["H", "2i", 0.3638, 0.7442, 0.2535], ["H", "2i", 0.3918, 0.2723, 0.5744], ["H", "2i", 0.4045, 0.6833, 0.5479], ["H", "2i", 0.4832, 0.8765, 0.5429], ["H", "2i", 0.4967, 0.7176, 0.121], ["O", "2i", 0.1934, 0.6707, 0.3847], ["O", "2i", 0.4893, 0.9473, 0.6812], ["N", "2i", 0.0381, 0.1476, 0.6842], ["N", "2i", 0.3678, 0.2999, 0.3835], ["F", "2i", 0.0571, 0.6587, 0.6494], ["F", "2i", 0.1183, 0.5668, 0.9186], ["F", "2i", 0.2895, 0.5397, 0.7643], ["F", "2i", 0.2992, 0.2944, 0.0441], ["F", "2i", 0.458, 0.8163, 0.8427]]}}, "values": {"formation_energy_eV_per_atom": -0.403, "energy_above_hull_meV_per_atom": 311, "cohesive_energy_eV_per_atom": 5.05, "band_gap_eV": 3.42, "gap_is_direct": false, "least_direct_gap_eV": 3.47, "density_g_per_cm3": 1.71, "volume_Å3_per_atom": 9.27, "magnetic_order": "none", "covalent_groups_of_non_metals_per_formula_unit": {"C17H13F5N2O2": 1}, "dimensions_of_bonding": 0, "is_polar": false, "nearest_neighbours_Å": {"H–N": 1.02, "C–H": 1.08, "C–O": 1.23, "C–F": 1.32, "C–C": 1.38}, "neighbours": {"C1, C4, C7, C9 and C14": "1 F at 1.32 to 1.34 Å and 2 C at 1.38 to 1.39 Å", "C2, C6, C10, C12 and C15": "1 H at 1.08 Å and 2 C at 1.39 to 1.40 Å (C–C–C 119 to 121°)", "C3 and C16": "1 O at 1.23 to 1.24 Å, 1 N at 1.34 to 1.35 Å and 1 C at 1.50 to 1.51 Å", "C5": "2 C at 1.40 Å and 1 N at 1.41 Å", "C8 and C13": "2 H at 1.09 Å (108° apart) and 2 C at 1.51 to 1.53 Å (C–C–C 112 to 113°)", "C11": "3 C (2 at 1.39 and 1 at 1.50 Å)", "C17": "2 H at 1.09 Å (107° apart), 1 N at 1.45 Å and 1 C at 1.52 Å (N–C–C 112°)", "H1, H2, H4, H5, H6, H7, H9, H10, H11, H12 and H13": "1 C at 1.08 to 1.09 Å", "H3 and H8": "1 N at 1.02 Å, facing 1 O at 1.81 to 1.94 Å (N–H···O 166 to 169°)", "O1 and O2": "1 C at 1.23 to 1.24 Å", "N1 and N2": "1 H at 1.02 Å and 2 C at 1.34 to 1.45 Å (C–N–C 122 to 129°)", "F1, F2, F3, F4 and F5": "1 C at 1.32 to 1.34 Å"}, "lowest_mixture_of_other_formulas": [{"formula": "C", "share_of_atoms": 0.423}, {"formula": "NH4HF2", "space_group": "Pmna", "share_of_atoms": 0.41, "formation_energy_eV_per_atom": -1.183, "structure_is_from": "the Materials Project"}, {"formula": "(H3O)F", "space_group": "Pnma", "share_of_atoms": 0.128, "formation_energy_eV_per_atom": -1.363, "structure_is_from": "the Materials Project"}, {"formula": "CO2", "space_group": "Pa-3", "share_of_atoms": 0.038, "formation_energy_eV_per_atom": -1.384, "structure_is_from": "the Materials Project"}], "energy_above_that_mixture_meV_per_atom": 311}, "measured": ["Measured at an unlisted temperature: a = 6.303 Å, b = 7.483 Å, c = 17.132 Å, α = 85.19°, β = 81.42° and γ = 83.94° (Wang et al., CrystEngComm, 2014; COD 7213698). The relaxed volume is 8.7% smaller. In the measured cell, the relaxed fractional coordinates put every atom but H within 0.16 Å of its measured place, and every H within 0.32 Å. A measured place of H is often rough, above all where it was found with X-rays, which hardly see H and put it too near the atom that it is bonded to."], "notes_on_the_results": {"notes": ["DFT reaches this structure both by itself and after a learned potential has taken the relaxation's first steps. No distortion of lower symmetry was looked for, except any that an order of spins or orbitals brings, so the crystal may be unstable against one.", "Its volume ends 9% smaller than in the measured structure from which it began. The calculation leaves out thermal and zero-point expansion.", "The strongest bonds, judged by their lengths, form separate C₁₇H₁₃O₂N₂F₅ groups, and the shortest contact between those is H–O at 1.81 Å. Between atoms other than H it is O–N at 2.81 Å.", "No moments survive from a start with parallel spins.", "The band gap is indirect, from Γ to the zone-boundary point k = (0.5, 0.5, 0). The least direct gap lies at the zone-boundary point k = (0.5, 0, 0.5). Here k is in the reciprocal axes of the conventional cell."]}, "run_times": {"relaxation_and_ground_state": ["The learned potential PET-MAD, first guess at the structure, which DFT may not use (78 atoms): 43 s on 4 vCPUs (AMD EPYC).", "r²SCAN+rVV10 single point, 2 runs (78 atoms, 12 k-points, spin-polarised): 16 to 29 s each on 16 vCPUs (Intel Xeon).", "r²SCAN+rVV10 relaxation, 5 runs (78 atoms): from 16 s (16 k-points, 2 steps) to 48 s (12 k-points, 12 steps) on 16 vCPUs, summing to 2.4 min.", "r²SCAN+rVV10 single point with band energies, 2 runs (78 atoms, 16 k-points): 24 s (bands at 52 k-points) and 26 s (bands at 61 k-points) on 16 vCPUs (Intel Xeon).", "Together these used 67 vCPU-minutes."]}}